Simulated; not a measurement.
{"formula": "KBi2CuS4", "space_group": "Cmc2_1", "property": "point defect", "of": {"defect": "F on S's site", "site": ["S", "4a", 0, 0.4289, 0.0065]}, "method": {"name": "r²SCAN supercell at one k-point, searched from several starting structures in PBEsol, corrected for its size, and set against HSE06's band edges", "program": "VASP 6.6.1, with our DFT code for the band edges and the permittivity, and pydefect 0.10.1 for the correction"}, "notes": ["Only the nearest neighbours are listed, so longer bonds may be left out.", "The remaining notes are on the crystal's structure and ground state.", "The ground state's two gaps alone don't show whether spin–orbit coupling has inverted the bands.", "r²SCAN puts Cu's and Ag's filled d levels too high, so such a compound's gap is typically 0.6 to 1.1 eV too narrow, and can close.", "With spin–orbit coupling a gap in r²SCAN is usually too narrow, unless the bands are inverted, so it needn't be nearer the real one than the gap without."], "caution": "Some of these results are doubtful; see the notes after them.", "values": {"host_band_gap_eV": 1.5, "stable_charges": [1, -3], "transition_levels": [{"charges": "+1/-3", "above_valence_band_eV": 1.31, "below_conduction_band_eV": 0.19}], "formation_energy_with_fermi_level_at_valence_band_top_eV": {"+1": -0.12, "-1": 2.59, "-2": 3.94, "-3": 5.1}, "formation_energy_with_fermi_level_in_mid_gap_eV": 0.62, "growth_for_these_energies": {"favours_the_defect": "most", "chemical_potentials_from_elements_at_0_K_eV": {"F": -3.62, "S": -0.68}, "in_equilibrium_with": ["elemental Cu", "solid BiCuS₂ from the Materials Project", "solid KBiS₂ from the Materials Project", "solid K₂BiF₅ from the Materials Project", "solid K₂Bi₈S₁₃ (structure by analogy)"]}, "capture_of_a_carrier": {"charge_before": -3, "captures": "hole", "zero_phonon_line_eV": 1.17, "relaxation_energy_eV": 0.47, "mean_phonon_energy_meV": 18, "huang_rhys_factor": 26.2, "classical_barrier_to_nonradiative_capture_eV": 0.25, "emission_peak_if_radiative_eV": 0.69, "emission_width_at_300_K_eV": 0.38}}, "structure": {"cell": {"a": 4.022, "b": 13.821, "c": 14.33}, "sites": [["K", "4a", 0, 0.1112, 0], ["Bi", "4a", 0, 0.3493, 0.2098], ["Bi", "4a", 0, 0.3817, 0.827], ["Cu", "4a", 0, 0.1486, 0.5262], ["S", "4a", 0, 0.0158, 0.78], ["S", "4a", 0, 0.2546, 0.373], ["S", "4a", 0, 0.2671, 0.6431], ["S", "4a", 0, 0.4289, 0.0065]], "relaxed_in": "r²SCAN", "starting_structure": "a measured one from the Crystallography Open Database"}, "ground_state": {"method": "r²SCAN", "program": "our DFT code", "energy_above_hull_meV_per_atom": 1, "magnetic_order": "none"}, "notes_on_the_results": {"notes": ["Charges from +1 to −3 were calculated, in a supercell of 80 atoms whose images lie 12.2 Å apart. There, at one mean-value k-point, away from Γ, VASP relaxed 22 defect structures with PBEsol, and then, with r²SCAN, the best at each charge that the defect held. A relaxation stops, often at its first step in the second functional, once it is predicted to gain under 4 meV more in the first or 8 meV in the second, and that gain is counted. One that runs out of steps may have up to 50 meV left. The size correction (after Kumagai and Oba) uses a static permittivity of 30 to over 200 by axis. Of three sites it is on the one that is lowest at a charge of +1, by 0.04 and 0.12 eV in PBEsol. Its other charges were started only there, and on another site its levels may differ. Of the four sites that S has, only three were calculated.", "Aligned by the mean electrostatic potential, HSE06's valence-band top lies 0.61 eV below r²SCAN's, and its conduction-band bottom 0.01 eV above r²SCAN's, whose gap is 0.88 eV with the supercell's settings. These values leave out spin–orbit coupling, which narrows the ground state's gap by 0.58 eV. Unless it is said below, a deep level stays put while those edges move, so its depth changes by that edge's shift.", "The level (+1/−3) takes more than one electron at once (negative U), and there the charge 0 lies 0.16 eV higher with its electron self-trapped (and its self-interaction taken out), −1 lies 0.10 eV higher and −2 lies 0.14 eV higher.", "At a charge of +1, it has 1 Bi at 2.22 Å and 2 K at 2.73 Å, where S had 2 Cu at 2.30 Å, 2 Bi at 2.65 to 3.11 Å and 2 K at 3.23 Å (of which 1 Bi is now 3.83 Å away and 2 Cu are now 3.36 to 3.42 Å away), and lies 0.7 Å off the site, and 2 Cu atoms have moved 0.8 Å away from the defect's site. At a charge of −3, it has 2 Bi at 2.30 to 2.82 Å and 2 K at 2.49 to 2.56 Å, where S had 2 Cu at 2.30 Å, 2 Bi at 2.65 to 3.11 Å and 2 K at 3.23 Å (of which 2 Cu are now 3.42 to 3.60 Å away), and lies 1.5 Å off the site, and 2 Bi atoms have moved 1.2 to 1.3 Å towards the defect's site.", "At a charge of −1 it or the atoms near it can rearrange, but the best such structure that was found misses being stable by 0.10 eV where it comes nearest: it has 1 Bi at 2.25 Å and 2 K at 2.53 to 2.62 Å, where S had 2 Cu at 2.30 Å, 2 Bi at 2.65 to 3.11 Å and 2 K at 3.23 Å (of which 1 Bi is now 3.31 Å away and 2 Cu are now 3.46 to 3.70 Å away), and lies 1.4 Å off the site, and 2 Bi atoms have moved 0.8 to 1.0 Å towards the defect's site.", "At a charge of −3 the defect can capture a hole from the valence-band top, which frees 1.17 eV. The atoms then move, by 7.7 amu^½ Å in mass-weighted distance, and give 0.47 eV to phonons, so the emission peaks at 0.69 eV. Of that relaxation, 0.12 eV is the correction for the cell's size, mostly for the ions' polarisation beyond it. The motion and its forces are only those within the cell. By the forces that set off that motion, the phonons' mean energy is 18 meV, and so the Huang–Rhys factor is 26. That makes the band 0.22 eV wide at half its height in the cold, and 0.38 eV at 300 K. The two states' parabolas cross 0.25 eV up, which is the classical barrier to capture without light. Any error in HSE06's gap passes into these energies. This capture is at the level (−2/−3), 1.17 eV above the valence-band top and 0.33 eV below the conduction-band bottom. That isn't among the levels above, since the state at a charge of −2 misses being stable by 0.14 eV where it comes nearest. In that state, with one unpaired electron and 33% of the atoms' spin on one Bi, it has 1 Bi at 2.23 Å and 2 K at 2.53 Å, where S had 2 Cu at 2.30 Å, 2 Bi at 2.65 to 3.11 Å and 2 K at 3.23 Å (of which 1 Bi is now 3.08 Å away and 2 Cu are now 3.57 to 3.61 Å away), and lies 1.4 Å off the site, and one Bi atom has moved 1.4 Å towards the defect's site. Stiff modes rule the phonons' mean energy, so the Huang–Rhys factor is a lower bound. In our tests in GaN, this method's emission peaks were 0.15 to 0.9 eV too low.", "That near the conduction-band bottom, and at so high a charge, (+1/−3) may not lie in the gap at all, given the error of the correction for the cell's size.", "With the Fermi level at the valence-band top, the formation energy is 1.35 eV at a charge of 0. By these runs that charge is never stable.", "F₂ is taken as no richer than at 1000 K and 1 bar, and all else is at 0 K. With the Fermi level less than 0.12 eV above the valence-band top its energy is below zero, so it would form until it had pushed the Fermi level back."], "on_the_method": {"known_error": "Twenty donors' levels were 0.15 eV from measured ones on average, but the seven deeper than 0.1 eV were 0.4 off and the worst 1.4; formation energies were 0.5 eV off for Schottky and Frenkel pairs, nearly all in halides, and a like calculation of neutral oxygen vacancies was 0.8 eV off."}}, "run_times": {"this_property": ["Our DFT code, r²SCAN single point (16 atoms, 24 k-points): 19 s on 4 vCPUs (AMD EPYC).", "Our DFT code, HSE06 single point (16 atoms, 40 k-points): 87 s on 32 vCPUs (AMD EPYC).", "Our DFT code, r²SCAN single point with band energies (16 atoms, 54 k-points, bands at 4 k-points): 24 s on 4 vCPUs (AMD EPYC).", "Our DFT code, r²SCAN DFPT Γ-point phonons, permittivity and Born charges with their ground state (16 atoms, 80 k-points, 363-point k-mesh for the density and further k-points of its own for the field's response): 12 s on one H100 GPU.", "Our DFT code, r²SCAN DFPT Γ-point phonons with their ground state (16 atoms, 240 k-points): 2.5 min on 16 vCPUs (AMD EPYC).", "pydefect, finite-size charge corrections, 31 runs: 2 to 3 s each on 4 vCPUs, summing to 77 s.", "Its runs, timed or not, include those on the perfect crystal, and any on an element, but not those behind its hull of competing phases."]}}